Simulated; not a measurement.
{"formula": "RbC8", "space_group": "Fddd", "property": "sound speeds, the Debye temperature, and rough estimates of the thermal conductivity", "method": {"name": "Christoffel's equation for sound, starting from the crystal as relaxed in PBEsol", "program": "dft", "run_in": "PBEsol", "by_quantity": ["Debye temperature, longitudinal speed of sound, transverse speed of sound: PBEsol, from the elastic constants"], "in_general": "The elastic constants, from strained cells in the ground state's own method, give the speeds and the Debye temperature. Cahill's model gives the conductivity of a glass, and Slack's formula a rough one for the crystal, with no scattering calculated and the anharmonicity guessed from Poisson's ratio. In our test on 51 measured crystals, with r²SCAN's elastic constants, Slack's was typically off by a factor of 2.6, either way. The ground state's own program gives the stresses. Our own scripts fit the elastic constants to them, and apply the published formulas."}, "structure": {"origin_choice": 2, "cell": {"a": 4.954, "b": 8.581, "c": 22.267}, "sites": [["Rb", "8a", 0.125, 0.125, 0.125], ["C", "32h", 0.125, 0.2917, 0], ["C", "32h", 0.125, 0.2917, 0.5012]], "relaxed_in": "PBEsol", "starting_structure": "a calculated one from the Alexandria database"}, "values": {"longitudinal_sound_speed_of_a_polycrystal_in_km/s": 8.84, "shear_sound_speed_of_a_polycrystal_in_km/s": 5.28, "Debye_mean_of_the_sound_speeds_in_km/s": 2.8, "highest_sound_speed_in_any_direction_in_km/s": 15.51, "lowest_sound_speed_in_any_direction_in_km/s": 1.31, "acoustic_impedance_of_a_polycrystal_in_MRayl": 22.5, "Debye_temperature_from_the_elastic_constants_in_K": 354, "least_lattice_thermal_conductivity_at_300_K_by_Cahill's_model_in_W/(m_K)": 1.41, "lattice_thermal_conductivity_at_300_K_by_Slack's_formula_in_W/(m_K)": null}, "notes_on_the_results": {"notes": ["Sound, from the elastic constants by the DFT code's PBEsol: in a polycrystal 8.84 km/s lengthwise and 5.28 in shear, from a bulk modulus of 104 GPa, a shear modulus of 71.0 GPa and a density of 2.55 g/cm³. Its acoustic impedance is 22.5 MRayl.", "The three waves' speeds in km/s are 15.51, 10.08 and 1.31 along a; 15.50, 10.08 and 1.42 along b; 4.31, 1.42 and 1.31 along c. Over all directions they range from 1.31 to 15.51.", "Debye temperature: 354 K, from a mean speed of 2.80 km/s, which is over the single crystal's directions and weights the slowest waves most.", "Cahill's model gives 1.41 W/(m K) at 300 K for the conductivity that its lattice would have as a glass, which is roughly the least that it could have.", "In PBEsol it is a metal, whose electrons carry and scatter heat, so Slack's estimate is left out."]}, "run_times": {"this_calculation": ["PBEsol relaxation in a fixed cell for the elastic constants, 6 runs (18 atoms, 14×14×14 k-mesh): from 83 s to 2.4 min (both of those: 5 steps) on 16 vCPUs (AMD EPYC), summing to 10 min."]}}